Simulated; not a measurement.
{"formula": "La2Au4InSi3", "space_group": "P-4m2", "property": "optical response and colour of a metal", "method": {"name": "r²SCAN", "program": "dft", "known_error": "In our tests on 21 metals, its reflectance near 633 nm missed the measured one by 4 percentage points in the median, but by 19 to 28 in copper, TiN and AuAl₂, and in an earlier test by 38 in VN."}, "notes": ["The spectrum is that of independent particles, without local fields or spin–orbit coupling. The free electrons' damping isn't calculated, but taken as 0.1 eV. The transitions between bands are smeared by 0.1 eV, and their lifetimes, which would smooth peaks and dips, are left out.", "A reflectance is a flat surface's at normal incidence, and the colour is that of its mirror reflection in daylight. They and ε are means over polarisations. The film is free-standing and has that mean ε, and the sunlight is AM1.5G. The sphere is far smaller than the wavelength, and a value for a range is a mean over photon energy.", "r²SCAN puts the filled d bands of Au too high, so any transitions from them begin too low, in a true metal by some tenths of an eV. r²SCAN misplaces the f levels of La, so the transitions from or to them are unreliable.", "The lowest plasmon is taken as the first energy at which ε₁ rises through zero with an ε₂ under 2, or under 5 if that zero is sharp. The strongest peak of energy loss can lie far higher. Over 8 eV ε₁ often grazes zero, so the plasmon can be many eV wide, and another zero could have counted. Its energy hasn't been tested against measurement."], "structure": {"cell": {"a": 4.364, "c": 10.883}, "sites": [["La", "2g", 0, 0.5, 0.235], ["Au", "1a", 0, 0, 0], ["Au", "1b", 0.5, 0.5, 0], ["Au", "2g", 0, 0.5, 0.6491], ["In", "1c", 0.5, 0.5, 0.5], ["Si", "1d", 0, 0, 0.5], ["Si", "2g", 0, 0.5, 0.8731]], "relaxed_in": "r²SCAN", "starting_structure": "a calculated one from the Alexandria database"}, "values": {"unscreened_plasma_energy_of_free_electrons_eV": 4.44, "least_unscreened_plasma_energy_over_polarisations_eV": 3.41, "polarisation_of_plasmon_and_onset": "across c", "lowest_plasmon_eV": 12.96, "interband_onset_eV": null, "reflectance_percent": {"450 nm": 50, "550 nm": 56, "633 nm": 52, "650 nm": 52}, "permittivity_at_633_nm": {"ε1": 5.4, "ε2": 22}, "interband_ε2": {"0.5 eV": 43, "0.75 eV": 27, "1 eV": 18, "1.25 eV": 15, "1.5 eV": 18, "2 eV": 22, "3 eV": 14, "5 eV": 7.9}, "colour_CIELAB": {"L*": 79, "a*": -2, "b*": 4, "C*": 5}, "sunlight_absorbed_by_an_opaque_piece_percent": 45, "daylight_through_a_10_nm_film_percent": 21, "width_of_hyperbolic_range_eV": 0.0, "absorption_of_a_small_sphere_in_water_um2_per_um3": {"400 to 700 nm": 14, "700 to 1350 nm": 6.8}, "mean_interband_ε2_from_800_to_2500_nm": 22}, "ground_state": {"method": "r²SCAN", "program": "dft", "energy_above_hull_meV_per_atom": 24, "magnetic_order": "none"}, "notes_on_the_results": {"notes": ["The free electrons' plasma energy is 4.44 eV (4.9 across c and 3.4 along c). The plasmon is given for light polarised across c, where the crystal conducts best. That polarisation's ε₁ first rises through zero at 1.27 eV, but with an ε₂ of 17 that is too damped to count as a plasmon. The lowest zero that is sharp, or has little loss, is the plasmon at 12.96 eV.", "Up to 8 eV, the mean ε₂ of the transitions between bands has a local peak of 23 at 2.1 eV. For light polarised across c, the ε₂ of the transitions between bands is already over 1 at 0.3 eV, the lowest energy that is looked at, so no onset is given. A clear window, in which it stays under 1 just above the plasmon, is looked for only where the plasmon lies under 5 eV.", "The absorption of a small sphere of it in water has no strong, clear peak between 0.5 and 5 eV, but rises to 63 μm² per μm³ by 5 eV. The sphere's plasmon needs ε₁ near −3.5 and a small ε₂.", "From 2.16 eV to 3.47 eV, ε₁ is negative for one polarisation and positive for another, and that is the widest of several such stretches. But to count as hyperbolic it has to be larger in size than ε₂ in both, and no such range is 0.05 eV wide. Within that stretch it comes nearest at 3.00 eV, where ε is −3.1 + 14i across c and 2.2 + 14i along c."]}, "run_times": {"this_property": ["r²SCAN single point with independent-particle optics (10 atoms, 294 k-points, 147-point k-mesh for the optics, 147 bands, k·p interpolation between the k-points): 85 s on 4 vCPUs (AMD EPYC)."]}}